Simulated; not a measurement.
{"formula": "Cu2Si", "space_group": "C2/m", "property": "orbital make-up of the electronic states", "method": {"name": "r²SCAN, with Löwdin's projections of the states", "program": "our DFT code", "known_error": "In our tests on 61 crystals, our DFT code and VASP agreed within 0.05 eV on a centre and 1 point on a share nine times in ten, but another choice of orbitals often changes a share by 10 to 60% of itself, and typically moves a centre by 0.1 eV, or by 0.3 for an early metal's d and 0.7 for a metal's p."}, "notes": ["Our DFT code projects the states on free atoms' orbitals, made orthogonal by Löwdin's method, and our own script averages over energy, so counts and shares are approximate.", "A shell's centre is the mean energy of the middle 80% of its filled states, over all its element's atoms, and its marks are the means around their 10% and 90% points. Its count includes its share of the bonds, so a formally empty shell has one too.", "Energies are from the Fermi level, and states are counted down to −12 eV, or −17 for Si 3p. A shell may have gaps between its marks, so its centre is a mean and needn't be a level. Weight in a distant band can pull a mark far out, and the centre too.", "Densities of states are of both spins, and are converged to about 5%, except beside narrow peaks and in dips. Those at the Fermi level are averaged over about 0.1 eV, so beside a steep edge they take in its tail.", "The rest of the states lies in shells that aren't named, such as most elements' outer s, or in no orbital, as between the atoms. Most metals' empty p shells aren't projected on, so their neighbours' counts and shares take in part of that weight."], "caution": "The crystal's structure or ground state is in some doubt; see the notes after the results.", "values": {"filled_shells": {"Cu 3d": {"electrons_per_atom": 9.7, "centre_eV": -3.67, "lower_mark_eV": -5.1, "upper_mark_eV": -2.4}, "Si 3p": {"electrons_per_atom": 3.2, "centre_eV": -4.67, "lower_mark_eV": -9.1, "upper_mark_eV": -0.8}}, "states_at_the_fermi_level_per_eV_per_atom": 0.27, "mean_states_per_eV_per_atom_in_ranges_from_the_fermi_level": {"−1.5 to 0 eV": 0.36, "−0.3 to 0 eV": 0.31, "0 to 0.3 eV": 0.22, "0 to 1.5 eV": 0.23}, "shares_at_the_fermi_level_percent": {"Si 3p": 46, "Cu 3d": 26, "the rest": 28}, "states_at_the_fermi_level_per_eV_per_atom_of_its_element": {"Cu 3d": 0.1, "Si 3p": 0.37}}, "structure": {"cell": {"a": 9.803, "b": 2.551, "c": 6.426, "beta": 114.29}, "sites": [["Cu", "4i", 0.0581, 0, 0.3097], ["Cu", "4i", 0.36, 0, 0.9691], ["Si", "4i", 0.3374, 0, 0.3353]], "relaxed_in": "r²SCAN", "starting_structure": "a calculated one from the Alexandria database"}, "ground_state": {"method": "r²SCAN", "program": "our DFT code", "energy_above_hull_meV_per_atom": 117, "magnetic_order": "none"}, "notes_on_the_results": {"notes": ["Within 1.5 eV of the Fermi level the density of states, per eV and atom and averaged over about 0.1 eV, is highest (0.44) at −1.05 eV. Within 1.5 eV of the Fermi level it is lowest (0.18) at +0.35 eV.", "The remaining notes are on the crystal's structure and ground state.", "Another structure of this formula, one from Alexandria in space group P-62m, lies 20 meV per atom below the crystal."]}, "run_times": {"this_property": ["Our DFT code, r²SCAN single point with density of states (6 atoms, 14×14×14 k-mesh, 27×27×27 k-mesh for the density of states): 2.9 min on 16 vCPUs (Intel Xeon)."]}}